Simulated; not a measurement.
{"material": "amorphous SiO₂/largely crystalline HfO₂ with an oxide layer of 50% Dy and 50% Hg", "family": "dipole layers between amorphous silica and largely crystalline hafnia", "design": {"dopant": "Hg", "codopant": "Dy", "share": 50}, "added_cations_1e14_per_cm2": {"Dy": 3.63, "Hg": 3.63}, "method": "Learned potentials made this structure. NEP89 quenched the two films, and PET-MAD relaxed them, and then, with every mass set to 25 u, melted the middle of the stack at 5000 K, held it at 3200 K for 4.5 ps, cooled it to 1400 K in 9 ps and then to 100 K, and relaxed it. r²SCAN in our DFT code at 500 eV (PAW, Γ point, dipole correction) then relaxed it for up to 12 steps, towards 0.12 eV/Å. Atoms tagged 0 stayed where the potentials put them, and those tagged 2 moved as one body. The undoped stacks' and crystalline oxides' values were calculated beforehand in our DFT code, with the same PAW files. A threshold shift is the vacuum step of a blank, which is the same stack with a layer of HfO₂, less this stack's. The learned potential is poor for open 4f shells, so it melted Y in place of Dy, and only the DFT relaxation tells the two apart. There Dy is trivalent, with its 4f electrons held in the core, so their levels are left out of the gap.", "check_against_measurements": "This method missed its check: for six elements, differences between mean shifts were 0.32 V off, where 0.25 was allowed and predicting no change gives 0.44. That supports a large change's direction, and not its size. The other quantities are unchecked. Measured with Dy alone, in other stacks: about −0.25 V from a 1 nm cap, of which an unknown share reached the interface (Van Elshocht et al., Journal of Vacuum Science and Technology B 27, 209, 2009). No measured shift was compared for Hg.", "limits": "There is no silicon channel, gate metal or fixed charge, and the layer was put at the interface by hand. The potentials have no explicit long-range electrostatics. PET-MAD's energies favour large dipoles more than r²SCAN's do, so it probably exaggerates differences between layers. The slab's free faces can set its gap. The melt's height is fixed by an assumed volume for each oxide, which the added thickness mostly repeats.", "note": "This is one small glass. Its step scatters from glass to glass by 0.6 to 1.2 V, depending on the layer, so only the mean of many is a prediction. A state's shares are as our DFT code divides it among the atoms, and another division would give other shares.", "caution": "Some of these results are doubtful; see the notes after them.", "zero_of_the_shifts": "The blank only adds HfO₂ to HfO₂, which should shift nothing, yet its vacuum step lies 0.26 ± 0.05 V from that of the stack with no layer, for an unknown cause. So the zero of these shifts is unsure by about that much, and those from the blank were mostly more negative than the measured ones.", "r2SCAN": {"vacuum_step_hafnia_less_silica_eV": -1.562, "slab_gap_eV": 2.411, "highest_filled_state_shares": {"Si": 0.01, "O": 0.94, "Hf": 0.03, "Hg": 0.02, "Dy": 0.0}, "lowest_empty_state_shares": {"Si": 0.02, "O": 0.51, "Hf": 0.02, "Hg": 0.43, "Dy": 0.03}, "threshold_shift_V": 0.054, "largest_force_left_eV_per_angstrom": 0.767, "dopants": {"Dy": {"effective_coordination_number": 5.2, "oxygen_bond_angstrom": 2.261, "share_of_its_oxygens_on_Si": 0.44, "share_of_its_oxygens_on_Hf": 0.61}, "Hg": {"effective_coordination_number": 2.77, "oxygen_bond_angstrom": 2.109, "share_of_its_oxygens_on_Si": 0.5, "share_of_its_oxygens_on_Hf": 0.3}}, "Si_O_Si_bridges": 41, "oxygens_on_one_Si": 16, "O_O_bonds": 0}, "structure_from_the_learned_potentials": {"cell_angstrom": [10.5, 10.5, 29.0], "elements": "Si O O O O O O Si O Si O O Si O Si Si O O O O O O O Si O Si Si Si O Si O O Si O Si O O O Si Si O O O O O O Si Si O O O O O O Si Si O O O O O Si Si O O O O Si O Si O Si O Hf Hf O Hf Hf Hf O O Hf Hf O O Hf Hf O Hf O O O O O O O Hf O Hf Hf O O O Hf O O O O O O Hf O O Hf O O O Hf O O O Hf O O O Hf O Hf O O O O O O O Hf Hf O Hf Hf O O O O O O Hg Hg Hg O O Hg Dy Dy Dy O O O Dy O O O", "tags": "000101010101000101100110101010011100000101101001111000110010110010111110122221212221221211212122211112212211221111111222222112211121212112212111111111111111111111", "positions_angstrom": [[4.192, 7.309, 6.193], [10.113, 2.678, 6.869], [5.676, 0.878, 5.071], [8.856, 3.507, 14.57], [7.445, 2.252, 6.577], [6.291, 3.448, 14.139], [2.158, 2.069, 6.348], [5.707, 8.832, 11.599], [2.629, 6.923, 5.966], [7.794, 3.562, 13.3], [1.363, 6.406, 8.294], [2.542, 4.838, 10.337], [7.486, 5.762, 8.528], [6.693, 7.176, 8.415], [5.198, 10.013, 5.89], [9.171, 0.22, 9.476], [8.448, 8.192, 6.327], [7.274, 5.325, 13.177], [4.045, 0.701, 13.578], [10.499, 6.681, 5.926], [5.989, 3.708, 5.204], [1.484, 1.764, 10.899], [2.627, 7.263, 10.978], [3.377, 1.341, 7.144], [2.463, 9.825, 10.557], [1.363, 6.176, 6.666], [2.674, 8.709, 11.696], [5.959, 2.256, 5.954], [0.671, 0.835, 15.387], [1.162, 3.162, 7.03], [6.44, 9.789, 6.912], [9.09, 6.492, 11.641], [1.356, 4.893, 9.266], [1.596, 8.767, 12.889], [8.837, 1.728, 7.174], [5.156, 6.067, 5.834], [8.263, 9.516, 8.73], [6.666, 4.734, 7.574], [5.213, 7.354, 9.031], [9.093, 5.018, 10.905], [4.788, 8.552, 5.287], [2.201, 9.308, 18.598], [4.765, 6.105, 9.946], [4.737, 2.256, 7.054], [8.858, 0.226, 11.046], [1.644, 3.34, 8.585], [6.424, 5.077, 5.98], [7.928, 0.497, 12.346], [4.231, 8.8, 12.302], [3.141, 2.065, 15.802], [8.913, 3.883, 12.011], [8.926, 6.031, 7.844], [8.643, 1.626, 8.782], [3.774, 10.405, 6.56], [1.192, 8.059, 19.066], [7.874, 6.764, 12.692], [4.245, 7.67, 7.791], [7.83, 5.786, 5.479], [5.381, 8.663, 10.011], [1.404, 4.589, 6.343], [8.698, 0.008, 13.684], [1.607, 1.879, 16.198], [8.938, 6.659, 6.334], [8.978, 0.225, 6.562], [0.833, 3.32, 16.33], [2.813, 1.052, 8.641], [10.435, 4.867, 10.024], [1.763, 0.605, 9.834], [0.287, 0.11, 9.222], [3.526, 5.917, 11.022], [7.767, 5.077, 9.943], [8.029, 9.513, 7.12], [6.728, 8.666, 17.424], [9.527, 1.489, 23.502], [4.28, 9.322, 22.401], [0.781, 7.883, 23.925], [6.028, 1.487, 23.502], [6.241, 5.056, 19.657], [9.527, 6.738, 23.501], [7.547, 1.409, 19.715], [2.529, 8.205, 22.108], [7.777, 9.325, 22.404], [2.529, 6.735, 23.498], [7.655, 6.674, 19.598], [0.775, 5.442, 23.868], [0.778, 4.071, 22.399], [9.646, 6.114, 19.745], [7.773, 5.445, 23.874], [2.476, 5.428, 19.8], [10.22, 5.174, 18.113], [7.78, 2.637, 23.928], [3.966, 5.468, 12.479], [6.029, 2.957, 22.113], [9.109, 3.098, 17.495], [7.78, 7.886, 23.929], [4.278, 7.883, 23.927], [7.777, 4.075, 22.402], [5.714, 7.226, 15.263], [7.448, 2.043, 17.773], [2.009, 0.519, 19.609], [5.528, 1.24, 17.939], [2.529, 2.955, 22.107], [4.276, 2.634, 23.927], [9.598, 4.61, 16.043], [7.774, 0.196, 23.877], [9.516, 0.236, 21.917], [8.151, 5.928, 16.389], [0.252, 1.636, 19.837], [0.781, 2.633, 23.926], [2.524, 0.231, 21.916], [9.263, 0.138, 19.706], [4.151, 4.997, 16.173], [4.869, 9.445, 20.018], [7.579, 7.666, 15.855], [10.132, 7.862, 18.594], [9.041, 0.452, 17.76], [7.401, 1.231, 15.892], [0.779, 9.321, 22.4], [9.527, 8.21, 22.113], [6.024, 0.234, 21.917], [0.775, 0.192, 23.87], [4.278, 4.072, 22.4], [2.525, 5.481, 21.915], [1.652, 1.491, 17.813], [5.138, 6.665, 18.827], [6.029, 6.735, 23.501], [6.022, 5.484, 21.915], [6.39, 8.212, 19.247], [0.712, 4.382, 20.293], [0.572, 9.575, 20.298], [4.279, 0.192, 23.872], [1.007, 6.966, 20.369], [6.03, 8.208, 22.113], [4.316, 4.482, 20.272], [9.516, 5.485, 21.916], [5.494, 0.826, 19.884], [0.458, 3.248, 18.513], [9.528, 2.959, 22.113], [2.529, 1.486, 23.5], [9.216, 0.322, 15.609], [4.278, 5.441, 23.871], [7.795, 9.341, 20.286], [7.926, 4.274, 20.339], [0.32, 5.766, 14.873], [8.487, 7.556, 13.945], [6.598, 7.55, 12.066], [5.718, 1.309, 14.599], [2.535, 2.035, 12.717], [3.251, 9.696, 14.709], [6.532, 10.152, 12.05], [6.245, 3.759, 18.123], [1.41, 4.205, 13.685], [0.413, 7.884, 14.508], [4.135, 3.144, 17.45], [5.216, 5.294, 14.226], [9.356, 8.895, 15.847], [3.7, 1.587, 19.857], [2.384, 3.991, 18.437], [3.959, 7.019, 16.842], [2.297, 6.875, 18.383], [2.419, 8.085, 15.601], [7.494, 2.022, 12.606]]}, "structure_after_r2SCAN": {"cell_angstrom": [10.5, 10.5, 29.0], "elements": "Si O O O O O O Si O Si O O Si O Si Si O O O O O O O Si O Si Si Si O Si O O Si O Si O O O Si Si O O O O O O Si Si O O O O O O Si Si O O O O O Si Si O O O O Si O Si O Si O Hf Hf O Hf Hf Hf O O Hf Hf O O Hf Hf O Hf O O O O O O O Hf O Hf Hf O O O Hf O O O O O O Hf O O Hf O O O Hf O O O Hf O O O Hf O Hf O O O O O O O Hf Hf O Hf Hf O O O O O O Hg Hg Hg O O Hg Dy Dy Dy O O O Dy O O O", "tags": "000101010101000101100110101010011100000101101001111000110010110010111110122221212221221211212122211112212211221111111222222112211121212112212111111111111111111111", "positions_angstrom": [[4.192, 7.309, 6.193], [10.113, 2.678, 6.869], [5.676, 0.878, 5.071], [8.869, 3.661, 14.511], [7.445, 2.252, 6.577], [6.308, 3.68, 13.964], [2.158, 2.069, 6.348], [5.737, 8.915, 11.537], [2.629, 6.923, 5.966], [7.845, 3.687, 13.217], [1.363, 6.406, 8.294], [2.504, 4.862, 10.334], [7.486, 5.762, 8.528], [6.693, 7.176, 8.415], [5.198, 10.013, 5.89], [9.152, 0.226, 9.465], [8.448, 8.192, 6.327], [7.467, 5.522, 13.128], [4.157, 0.787, 13.691], [10.499, 6.681, 5.926], [5.989, 3.708, 5.204], [1.534, 1.794, 10.909], [2.555, 7.288, 11.055], [3.377, 1.341, 7.144], [2.483, 9.85, 10.49], [1.363, 6.176, 6.666], [2.691, 8.772, 11.66], [5.959, 2.256, 5.954], [0.862, 1.05, 15.218], [1.162, 3.162, 7.03], [6.44, 9.789, 6.912], [9.168, 6.603, 11.476], [1.343, 4.898, 9.232], [1.639, 9.006, 12.842], [8.837, 1.728, 7.174], [5.156, 6.067, 5.834], [8.263, 9.516, 8.73], [6.666, 4.734, 7.574], [5.213, 7.354, 9.031], [9.111, 5.077, 10.842], [4.788, 8.552, 5.287], [2.237, 9.674, 18.283], [4.724, 6.166, 10.021], [4.737, 2.256, 7.054], [8.869, 0.26, 11.036], [1.644, 3.34, 8.585], [6.424, 5.077, 5.98], [7.926, 0.598, 12.308], [4.25, 8.872, 12.239], [3.087, 2.791, 15.291], [8.956, 3.958, 11.956], [8.926, 6.031, 7.844], [8.643, 1.626, 8.782], [3.774, 10.405, 6.56], [1.263, 8.422, 18.866], [8.013, 6.938, 12.563], [4.245, 7.67, 7.791], [7.83, 5.786, 5.479], [5.388, 8.705, 9.966], [1.404, 4.589, 6.343], [8.717, 0.155, 13.643], [1.703, 2.22, 15.958], [8.938, 6.659, 6.334], [8.978, 0.225, 6.562], [0.782, 3.564, 16.157], [2.813, 1.052, 8.641], [10.412, 4.848, 9.942], [1.748, 0.616, 9.782], [0.278, 0.152, 9.224], [3.446, 5.942, 11.032], [7.738, 5.108, 9.957], [8.029, 9.513, 7.12], [6.758, 8.944, 17.255], [9.63, 1.822, 23.265], [4.383, 9.655, 22.164], [0.884, 8.216, 23.688], [6.131, 1.82, 23.265], [6.324, 5.375, 19.46], [9.63, 7.071, 23.264], [7.654, 1.704, 19.487], [2.632, 8.539, 21.871], [7.88, 9.658, 22.167], [2.632, 7.068, 23.261], [7.724, 6.997, 19.372], [0.878, 5.776, 23.63], [0.882, 4.405, 22.162], [9.719, 6.454, 19.556], [7.876, 5.778, 23.637], [2.58, 5.794, 19.574], [10.284, 5.52, 17.903], [7.882, 2.97, 23.691], [3.851, 5.461, 12.518], [6.132, 3.291, 21.876], [9.158, 3.452, 17.367], [7.883, 8.219, 23.692], [4.381, 8.216, 23.69], [7.88, 4.408, 22.165], [5.791, 7.57, 15.061], [7.515, 2.404, 17.611], [2.18, 0.831, 19.378], [5.604, 1.537, 17.716], [2.632, 3.288, 21.87], [4.379, 2.967, 23.69], [9.568, 4.888, 15.897], [7.877, 0.529, 23.64], [9.62, 0.569, 21.68], [8.127, 6.231, 16.163], [0.445, 1.91, 19.518], [0.884, 2.967, 23.689], [2.627, 0.564, 21.679], [9.4, 0.409, 19.484], [4.226, 5.343, 15.937], [4.903, 9.797, 19.812], [7.654, 8.01, 15.662], [10.187, 8.229, 18.424], [9.225, 0.774, 17.563], [7.539, 1.487, 15.787], [0.882, 9.655, 22.163], [9.63, 8.543, 21.876], [6.127, 0.568, 21.68], [0.878, 0.526, 23.632], [4.381, 4.406, 22.162], [2.628, 5.814, 21.678], [2.082, 1.868, 17.52], [5.184, 6.992, 18.674], [6.132, 7.068, 23.264], [6.126, 5.817, 21.678], [6.459, 8.532, 19.094], [0.822, 4.713, 20.059], [0.729, 9.878, 20.063], [4.382, 0.525, 23.635], [1.098, 7.294, 20.149], [6.132, 8.541, 21.876], [4.397, 4.775, 20.02], [9.619, 5.818, 21.679], [5.608, 1.148, 19.692], [0.555, 3.619, 18.328], [9.631, 3.292, 21.876], [2.632, 1.819, 23.262], [9.365, 0.588, 15.494], [4.381, 5.774, 23.634], [7.876, 9.679, 20.043], [8.024, 4.595, 20.08], [0.452, 5.967, 14.789], [8.642, 7.79, 13.766], [6.634, 7.635, 12.027], [5.836, 1.548, 14.61], [2.794, 1.579, 12.419], [3.32, 9.768, 14.688], [6.529, 10.246, 12.007], [6.266, 4.072, 17.898], [2.365, 4.919, 14.64], [0.393, 8.094, 14.372], [4.166, 3.361, 17.395], [5.418, 5.615, 14.026], [9.459, 9.155, 15.733], [3.848, 1.991, 19.597], [2.444, 4.413, 18.144], [4.115, 7.388, 16.701], [2.402, 7.256, 18.181], [2.439, 8.18, 15.46], [7.503, 2.129, 12.546]]}, "notes_on_the_results": {"known_limit": "Where our DFT code holds a lanthanide's 4f shell in the core, it uses pslibrary's PAW files with an added f projector. That projector was set by agreement with VASP, so a repeat in VASP isn't wholly independent. "}, "run_times": ["melt and quench of 2 cells with the learned potential PET-MAD, 64 runs (162 atoms): 2,277 to 5,205 s each on 4 vCPUs (AMD EPYC, Intel Xeon).", "r²SCAN relaxation in our DFT code, 122 runs (162 atoms): 187 to 1,549 s each on 16 vCPUs (AMD EPYC, Intel Xeon).", "HSE06 single point in our DFT code, 3 runs (162 atoms): 560 to 1,473 s each on 16 vCPUs (AMD EPYC, Intel Xeon)."]}